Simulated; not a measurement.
{"step": "Ti(CH3CH(CH3)O)* + H* → Ti* + CH3CH(CH3)OH*", "face": "Al₃Ti(110)", "about": "Part of a network of reactions for the thermal atomic layer deposition of Al3Ti on itself. The slab was cut from the crystal at rev-vdW-DF2's lattice (a = 3.833, c = 8.610 Å), and is 8.1 Å thick, with its lowest 57% of atoms held and Al outermost. In rev-vdW-DF2 it had the lowest surface energy of 23 endings of 9 low-index faces that aren't polar, each in its smallest cell, at chemical potentials midway between those of the film's equilibria with its two neighbouring solids. In rev-vdW-DF2's tests of this slab with Cl, CO and an adatom, a finer k-mesh than the energies' moved an energy of adsorption by up to 0.03 eV (1.9%), a wider cell (where the site was the same) by 0.007 eV (0.5%), and more held layers by 0.07 eV (4.5%), where the percentages are of those energies' mean size.", "method": "Plane-wave PAW DFT in our DFT code. rev-vdW-DF2 made the structures and vibrations, from starts that learned potentials proposed, and r²SCAN+rVV10, optB88-vdW and RPBE are single points on those structures. optB88-vdW is close kin to rev-vdW-DF2, so their agreement shows little, and RPBE has no dispersion, so it binds large fragments too weakly. A star marks what is adsorbed. Each fragment is alone in its cell on a clean face, where a film that grows is crowded and rough. Energies are electronic, with no zero-point energy unless they say so. The slab is Al66Ti18, with its lowest 48 atoms held, in a cell of 1.40 nm² by 27.5 Å, with a dipole correction. Its k-mesh is 2×2 shifted for structures and 3×3 shifted for energies, which are extrapolated from a Gaussian smearing of 0.2 eV. Each energy had a search for lower electronic states. rev-vdW-DF2's also tested for a magnet, and the other methods have spin only where it found one. Wavenumbers are with the slab held still, so by the reduced mass the stretch of a bond to one of its atoms is too low, by up to about half where that atom is much the lighter. Reactants and products are each at their lowest found, and apart, from runs that aren't among those timed here. Atoms count as bonded within 1.22 times the sum of their covalent radii plus 0.1 Å, and hollows of different stacking aren't told apart.", "search": "The learned potential PET-MAD began 36 scans and 80 guesses with the bonds half made, and refined the lowest, which it also tried at 24 other places. Another learned potential climbed from 32 copies of the lowest tops. DFT tried 3 of the lowest paths, and a lower one may exist. Moves between sites and conformers are taken to be faster than the step. One calculator jumped between all these structures, which is the likely cause of any warning on its trajectory's energy.", "known_errors": ["Against 15 barriers of small molecules on Ru, Rh, Ir and NiAl, derived from measurements (three are those of functionals that match molecular beams, one of them RPBE), the mean absolute error was 0.41 eV (46% of the mean size) in rev-vdW-DF2, 0.50 (55%) in r²SCAN+rVV10, 0.35 (39%) in optB88-vdW and 0.16 (18%) in RPBE. On average rev-vdW-DF2 put the 7 from the gas 0.56 eV (77%) too low, the 5 splittings on the surface 0.29 eV (31%) too low and the 3 recombinations 0.28 eV (22%) too high. In rev-vdW-DF2, 29 differences between them of over 0.2 eV (0.87 on average) were 58% off, and 86% had the right sign. So rev-vdW-DF2 missed our pass mark (0.2 eV and 25%, with differences under 50% off and 85% right in sign). RPBE met it. Trends between faces are barely tested. No measured case had a halogen, a precursor or a large ligand, or was on Mo or a silicide.", "In all 26 whole reactions that were checked against tabulated enthalpies (of metal halides, carbonyls and RuO₄), all four methods put the way from the gaseous precursor to the film too far uphill, by a mean 1.6 to 1.9 eV a molecule (47% to 57% of the mean size). Their spread doesn't show this error, and how it's shared among the steps is unknown.", "A random 162 steps were searched again on PET-MAD alone, about three times as hard and from another seed. In rev-vdW-DF2 its top was over 0.1 eV lower (about 14% of a typical barrier) in 24, and that much higher in 11. Only 10 of the lower ones were converged saddles that lead to the products, and those were at most 0.5 eV lower.", "As a test of the program alone, VASP made r²SCAN+rVV10 single points on the same structures for 1099 steps of smaller fragments without spin. Its barriers differed from our DFT code's by a mean 0.004 eV (0.6% of their mean size), and by at most 0.03."], "reaction_energy_eV": {"rev-vdW-DF2": 1.53, "r²SCAN+rVV10": 1.58, "optB88-vdW": 1.56, "RPBE": 1.57, "range": "0.05 eV, 3% of their mean size (0.05 eV without RPBE)", "signs": "agree"}, "in_rev-vdW-DF2": {"apart": {"Ti(CH3CH(CH3)O)*": "Ti to 5 Al", "H*": "H to 2 Al and 1 Ti", "Ti*": "Ti to 4 Al and 1 Ti", "CH3CH(CH3)OH*": "O to 1 Al"}, "at_the_top": {"bonds_to_the_slab_Å": {"Ti1–Al(s)": [2.55, 2.64, 2.71, 2.8, 2.86], "Ti1–Ti(s)": [3.38], "O12–Al(s)": [1.89], "H13–Al(s)": [2.0]}, "own_bonds_Å": {"C2–C6": 1.52, "C6–C8": 1.52, "C6–O12": 1.45}, "bader_charge_e": -0.18, "bader_charges_e": {"Ti1": 0.65, "C2": 0.01, "C6": 0.47, "C8": 0.03, "O12": -1.22}, "work_function_eV": {"clean": 4.3, "with_it": 3.57}, "d_band_centre_of_the_bonded_atoms_when_clean_eV": 1.23, "moment_of_the_cell_μB": 0.4, "largest_move_of_a_slab_atom_Å": 0.29, "wavenumbers_cm-1": "1324i 43 50 61 111 116 189 211 219 225 241 282 376 437 511 699 807 901 913 916 1014 1092 1124 1156 1305 1315 1345 1363 1428 1429 1441 1451 2907 2927 2932 2996 2999 3009 3025"}}, "run_times": ["a search for a fragment's poses with the learned potential PET-MAD (96 atoms): 767 s on 16 vCPUs (AMD EPYC).", "a search for a step's saddles with the learned potential PET-MAD (97 atoms): 3,127 s on 16 vCPUs (AMD EPYC).", "rev-vdW-DF2 search for a saddle and its ends in our DFT code, with the learned potential PET-MAD choosing the steps, 2 runs (97 atoms): 3,128 to 19,758 s each on 16 vCPUs (Intel Xeon).", "rev-vdW-DF2 relaxation of a slab in our DFT code (84 atoms): 22 s on 16 vCPUs (AMD EPYC).", "rev-vdW-DF2 single point on a slab in our DFT code, with a search for lower electronic states, 3 runs (84 to 97 atoms): 15 to 251 s each on 16 vCPUs (AMD EPYC).", "r²SCAN+rVV10 single point on a slab in our DFT code, with a search for lower electronic states, 2 runs (84 to 97 atoms): 85 to 2,028 s each on 16 vCPUs (AMD EPYC, Intel Xeon).", "optB88-vdW single point on a slab in our DFT code, with a search for lower electronic states, 2 runs (84 to 97 atoms): 29 to 382 s each on 16 vCPUs (AMD EPYC, Intel Xeon).", "RPBE single point on a slab in our DFT code, with a search for lower electronic states, 2 runs (84 to 97 atoms): 21 to 173 s each on 16 vCPUs (AMD EPYC).", "searches for saddles and their ends with a learned potential, and not DFT (97 atoms): 23 s on one shared H100.", "rev-vdW-DF2 force constants of an adsorbate by finite differences in our DFT code, 3 runs (97 atoms): 1,011 to 1,565 s each on 16 vCPUs (Intel Xeon)."]}